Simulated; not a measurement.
{"material": "amorphous SiO₂/largely crystalline HfO₂ with an oxide layer of 50% Al and 50% Ba", "family": "dipole layers between amorphous silica and largely crystalline hafnia", "design": {"dopant": "Ba", "codopant": "Al", "share": 50}, "added_cations_1e14_per_cm2": {"Al": 3.63, "Ba": 3.63}, "method": "Learned potentials made this structure. NEP89 quenched the two films, and PET-MAD relaxed them, and then, with every mass set to 25 u, melted the middle of the stack at 5000 K, held it at 3200 K for 4.5 ps, cooled it to 1400 K in 9 ps and then to 100 K, and relaxed it. r²SCAN at 500 eV (PAW, Γ point, dipole correction) then relaxed it for up to 12 steps, towards 0.12 eV/Å. Atoms tagged 0 stayed where the potentials put them, and those tagged 2 moved as one body. The undoped stacks' and crystalline oxides' values were calculated beforehand in the DFT code, with the same PAW files. A threshold shift is the vacuum step of a blank, which is the same stack with a layer of HfO₂, less this stack's.", "check_against_measurements": "This method missed its check: for six elements, differences between mean shifts were 0.32 V off, where 0.25 was allowed and predicting no change gives 0.44. That supports a large change's direction, and not its size. The other quantities are unchecked. Measured with Al alone, in other stacks: +40 mV for each 10¹⁴/cm² (Suarez-Segovia et al., IEEE Electron Device Letters), and +0.12 V for 0.56 nm of its oxide (Zheng et al., IEEE Transactions on Electron Devices, 2022). No measured shift was compared for Ba.", "limits": "There is no silicon channel, gate metal or fixed charge, and the layer was put at the interface by hand. The potentials have no explicit long-range electrostatics. PET-MAD's energies favour large dipoles more than r²SCAN's do, so it probably exaggerates differences between layers. The slab's free faces can set its gap. The melt's height is fixed by an assumed volume for each oxide, which the added thickness mostly repeats.", "note": "This is one small glass. Its step scatters from glass to glass by 0.6 to 1.2 V, depending on the layer, so only the mean of many is a prediction. A state's shares are as the DFT code divides it among the atoms, and another division would give other shares.", "zero_of_the_shifts": "The blank only adds HfO₂ to HfO₂, which should shift nothing, yet its vacuum step lies 0.26 ± 0.05 V from that of the stack with no layer, for an unknown cause. So the zero of these shifts is unsure by about that much, and those from the blank were mostly more negative than the measured ones.", "threshold_shift_of_all_cells_V": {"mean": -0.695, "standard_error": 0.081, "cells": 128, "mean_from_the_stack_with_no_layer": -0.43}, "r2SCAN": {"vacuum_step_hafnia_less_silica_eV": -1.006, "slab_gap_eV": 3.823, "highest_filled_state_shares": {"O": 0.95, "Si": 0.02, "Hf": 0.01, "Ba": 0.01, "Al": 0.0}, "lowest_empty_state_shares": {"O": 0.43, "Si": 0.0, "Hf": 0.56, "Ba": 0.0, "Al": 0.0}, "threshold_shift_V": -0.333, "largest_force_left_eV_per_angstrom": 0.11, "dopants": {"Al": {"effective_coordination_number": 3.93, "oxygen_bond_angstrom": 1.802, "share_of_its_oxygens_on_Si": 0.38, "share_of_its_oxygens_on_Hf": 0.46}, "Ba": {"effective_coordination_number": 4.75, "oxygen_bond_angstrom": 2.653, "share_of_its_oxygens_on_Si": 0.5, "share_of_its_oxygens_on_Hf": 0.45}}, "Si_O_Si_bridges": 44, "oxygens_on_one_Si": 8, "O_O_bonds": 0}, "structure_from_the_learned_potentials": {"cell_angstrom": [10.5, 10.5, 30.0], "elements": "O Si O O O O Si O O O Si O O O Si O O Si O Si O Si O O O Si O Si Si O Si Si O O O O Si O O O O O Si O O O O O Si Si Si Si O O O O O O O O Si O O Si Si Si O O Si O Si O Hf O O O Hf Hf Hf O O O Hf Hf O O O Hf Hf O O Hf O O O O Hf O O Hf Hf Hf O O O O O O Hf O Hf O O O O O Hf O Hf Hf O Hf O Hf O O O O O O Hf O Hf O O O O O Hf Hf O O O O Ba O O Ba O O Al Ba O O Ba O O O Al O Al Al", "tags": "101011110110010110111010100010111101110000100001001010100100000101101100222222211122122112121111122112221122211121212121212121212211221212111211111111111111111111", "positions_angstrom": [[7.105, 1.47, 13.714], [9.276, 6.598, 9.185], [1.527, 10.046, 10.691], [2.996, 5.014, 5.468], [7.908, 2.485, 11.465], [10.17, 9.967, 12.499], [10.407, 4.273, 13.067], [8.12, 9.778, 14.121], [1.563, 6.036, 7.199], [8.669, 6.217, 10.614], [0.15, 0.29, 11.219], [9.256, 2.443, 7.752], [2.486, 1.594, 9.192], [8.536, 7.82, 12.67], [8.118, 1.306, 7.641], [9.367, 0.431, 10.246], [5.071, 3.394, 12.062], [5.619, 5.34, 8.739], [3.424, 1.927, 13.556], [2.83, 0.38, 10.166], [9.574, 2.852, 13.408], [3.418, 9.474, 7.722], [3.815, 0.977, 11.294], [8.483, 7.932, 8.666], [5.612, 9.606, 13.516], [4.455, 5.193, 6.171], [5.246, 6.572, 5.808], [1.819, 4.564, 6.535], [6.911, 10.44, 13.18], [4.248, 5.209, 7.829], [2.743, 0.842, 14.667], [1.073, 3.25, 10.621], [1.325, 4.489, 13.754], [0.191, 4.3, 11.445], [0.328, 7.123, 9.131], [6.711, 5.817, 12.314], [9.393, 8.944, 13.513], [2.637, 3.359, 11.178], [0.644, 3.569, 9.039], [4.739, 2.2, 7.885], [10.146, 8.079, 6.757], [4.772, 8.794, 7.146], [8.284, 6.299, 12.177], [6.522, 4.073, 8.22], [7.016, 1.912, 6.607], [3.622, 9.763, 9.325], [6.17, 6.789, 8.267], [7.143, 0.006, 11.543], [5.922, 2.996, 7.129], [5.887, 7.631, 6.893], [7.897, 1.089, 10.58], [8.675, 8.676, 7.241], [3.944, 0.442, 15.754], [8.685, 10.321, 7.29], [0.695, 1.803, 11.289], [0.257, 4.085, 6.432], [2.465, 3.141, 7.056], [9.281, 5.466, 13.137], [2.119, 8.528, 7.575], [7.323, 1.287, 9.056], [10.026, 3.853, 7.886], [3.101, 0.407, 6.989], [5.366, 3.873, 5.869], [5.298, 5.037, 11.898], [0.922, 7.451, 7.638], [7.936, 2.743, 13.128], [7.3, 3.932, 14.003], [9.201, 5.213, 8.286], [3.714, 2.462, 12.052], [5.255, 5.331, 10.289], [3.167, 1.871, 7.737], [7.318, 8.254, 6.403], [9.644, 2.489, 23.003], [8.289, 9.493, 24.463], [3.038, 5.989, 24.473], [8.288, 5.989, 24.464], [9.656, 5.988, 22.996], [6.987, 4.237, 24.102], [9.656, 9.49, 22.994], [4.133, 6.247, 20.847], [3.218, 0.953, 18.6], [3.178, 7.905, 18.683], [1.742, 7.739, 24.103], [6.993, 7.74, 24.094], [5.282, 9.428, 17.815], [8.23, 0.753, 22.513], [5.839, 2.491, 24.531], [10.466, 4.378, 19.989], [5.382, 8.249, 19.376], [2.98, 4.232, 22.522], [5.611, 4.353, 19.591], [1.734, 0.741, 24.11], [6.896, 6.844, 19.654], [9.398, 0.573, 18.695], [9.513, 5.987, 20.939], [5.231, 6.673, 17.634], [3.331, 9.848, 17.332], [0.586, 2.489, 24.532], [5.509, 4.237, 22.718], [0.188, 9.562, 18.841], [3.391, 4.427, 20.18], [4.404, 5.99, 23.0], [0.26, 4.237, 22.72], [5.848, 5.994, 24.523], [9.308, 2.628, 20.872], [1.642, 9.653, 20.248], [2.993, 7.742, 22.518], [5.508, 0.743, 22.718], [4.392, 2.491, 23.009], [6.749, 1.854, 20.2], [8.203, 0.574, 20.321], [1.648, 5.769, 20.357], [5.85, 9.488, 24.524], [1.26, 9.78, 17.226], [5.519, 7.741, 22.706], [7.103, 9.357, 20.004], [6.987, 0.742, 24.102], [4.247, 9.119, 20.819], [4.404, 9.491, 23.002], [8.527, 7.716, 20.353], [3.03, 2.492, 24.491], [2.51, 7.651, 20.54], [8.231, 4.23, 22.514], [7.21, 3.654, 20.655], [0.597, 5.993, 24.527], [8.187, 6.123, 16.623], [3.038, 9.492, 24.474], [8.254, 4.411, 19.222], [0.26, 0.744, 22.719], [2.979, 0.753, 22.523], [3.017, 6.379, 17.054], [3.195, 4.726, 18.249], [1.735, 4.236, 24.109], [8.28, 2.491, 24.482], [9.615, 4.31, 15.669], [0.271, 7.74, 22.71], [2.173, 9.934, 14.109], [8.244, 7.742, 22.509], [2.594, 1.23, 20.401], [6.703, 5.36, 18.125], [9.53, 9.499, 20.91], [0.596, 9.487, 24.526], [1.595, 2.967, 20.154], [4.056, 2.519, 20.91], [3.648, 8.535, 12.314], [1.054, 6.679, 16.416], [0.114, 4.696, 18.128], [6.183, 8.251, 15.688], [3.183, 8.213, 16.018], [1.797, 1.805, 15.514], [10.096, 5.662, 16.736], [10.104, 1.923, 16.34], [9.761, 7.847, 18.802], [3.5, 5.321, 15.451], [4.221, 2.977, 16.535], [4.082, 5.731, 12.689], [2.112, 7.216, 13.716], [6.646, 3.997, 16.66], [1.573, 8.27, 15.023], [10.324, 8.489, 14.699], [7.891, 4.586, 15.544], [2.695, 5.593, 13.895]]}, "structure_after_r2SCAN": {"cell_angstrom": [10.5, 10.5, 30.0], "elements": "O Si O O O O Si O O O Si O O O Si O O Si O Si O Si O O O Si O Si Si O Si Si O O O O Si O O O O O Si O O O O O Si Si Si Si O O O O O O O O Si O O Si Si Si O O Si O Si O Hf O O O Hf Hf Hf O O O Hf Hf O O O Hf Hf O O Hf O O O O Hf O O Hf Hf Hf O O O O O O Hf O Hf O O O O O Hf O Hf Hf O Hf O Hf O O O O O O Hf O Hf O O O O O Hf Hf O O O O Ba O O Ba O O Al Ba O O Ba O O O Al O Al Al", "tags": "101011110110010110111010100010111101110000100001001010100100000101101100222222211122122112121111122112221122211121212121212121212211221212111211111111111111111111", "positions_angstrom": [[7.086, 1.568, 13.666], [9.276, 6.598, 9.185], [1.538, 10.127, 10.737], [2.996, 5.014, 5.468], [7.872, 2.574, 11.408], [10.1, 10.123, 12.51], [10.346, 4.389, 13.032], [8.023, 9.836, 14.076], [1.563, 6.036, 7.199], [8.612, 6.222, 10.581], [0.163, 0.401, 11.241], [9.256, 2.443, 7.752], [2.486, 1.594, 9.192], [8.519, 7.946, 12.541], [8.118, 1.306, 7.641], [9.407, 0.552, 10.23], [5.054, 3.492, 12.059], [5.619, 5.34, 8.739], [3.336, 2.048, 13.48], [2.86, 0.41, 10.174], [9.516, 2.967, 13.355], [3.418, 9.474, 7.722], [3.862, 1.069, 11.25], [8.483, 7.932, 8.666], [5.522, 9.762, 13.446], [4.455, 5.193, 6.171], [5.246, 6.572, 5.808], [1.819, 4.564, 6.535], [6.854, 10.545, 13.129], [4.248, 5.209, 7.829], [2.652, 0.96, 14.572], [1.064, 3.331, 10.628], [1.266, 4.586, 13.718], [0.164, 4.397, 11.41], [0.328, 7.123, 9.131], [6.643, 5.98, 12.294], [9.316, 9.049, 13.458], [2.645, 3.456, 11.099], [0.644, 3.569, 9.039], [4.739, 2.2, 7.885], [10.146, 8.079, 6.757], [4.772, 8.794, 7.146], [8.228, 6.411, 12.132], [6.522, 4.073, 8.22], [7.016, 1.912, 6.607], [3.622, 9.763, 9.325], [6.17, 6.789, 8.267], [7.156, 0.074, 11.512], [5.922, 2.996, 7.129], [5.887, 7.631, 6.893], [7.914, 1.157, 10.567], [8.675, 8.676, 7.241], [3.848, 0.571, 15.659], [8.685, 10.321, 7.29], [0.717, 1.903, 11.346], [0.257, 4.085, 6.432], [2.465, 3.141, 7.056], [9.232, 5.59, 13.085], [2.119, 8.528, 7.575], [7.323, 1.287, 9.056], [10.026, 3.853, 7.886], [3.101, 0.407, 6.989], [5.366, 3.873, 5.869], [5.259, 5.135, 11.892], [0.922, 7.451, 7.638], [7.885, 2.85, 13.062], [7.231, 4.054, 13.897], [9.201, 5.213, 8.286], [3.701, 2.559, 11.998], [5.238, 5.366, 10.276], [3.167, 1.871, 7.737], [7.318, 8.254, 6.403], [9.437, 2.73, 22.858], [8.082, 9.734, 24.319], [2.832, 6.229, 24.329], [8.082, 6.229, 24.32], [9.45, 6.228, 22.852], [6.78, 4.477, 23.958], [9.45, 9.731, 22.85], [3.964, 6.498, 20.696], [3.022, 1.172, 18.448], [3.028, 8.108, 18.557], [1.535, 7.979, 23.959], [6.787, 7.98, 23.95], [5.115, 9.631, 17.743], [8.024, 0.994, 22.369], [5.632, 2.732, 24.387], [10.282, 4.608, 19.875], [5.213, 8.462, 19.302], [2.774, 4.472, 22.378], [5.434, 4.591, 19.456], [1.527, 0.982, 23.966], [6.755, 7.086, 19.464], [9.198, 0.79, 18.53], [9.334, 6.241, 20.799], [5.067, 6.848, 17.488], [3.161, 10.012, 17.242], [0.38, 2.73, 24.388], [5.303, 4.477, 22.574], [-0.01, 9.791, 18.703], [3.216, 4.657, 20.057], [4.198, 6.23, 22.856], [0.054, 4.477, 22.576], [5.642, 6.235, 24.378], [9.106, 2.828, 20.738], [1.461, 9.868, 20.095], [2.786, 7.982, 22.374], [5.302, 0.984, 22.574], [4.185, 2.731, 22.865], [6.562, 2.075, 19.996], [8.02, 0.813, 20.179], [1.47, 5.998, 20.234], [5.643, 9.728, 24.38], [1.093, 9.948, 17.108], [5.312, 7.981, 22.562], [6.915, 9.585, 19.934], [6.78, 0.982, 23.957], [4.047, 9.366, 20.697], [4.197, 9.731, 22.858], [8.355, 7.957, 20.214], [2.823, 2.733, 24.347], [2.315, 7.882, 20.402], [8.024, 4.471, 22.37], [7.002, 3.862, 20.518], [0.39, 6.233, 24.383], [8.054, 6.295, 16.484], [2.831, 9.733, 24.33], [8.072, 4.644, 19.126], [0.054, 0.984, 22.575], [2.772, 0.993, 22.379], [2.915, 6.547, 16.944], [3.002, 4.901, 18.137], [1.529, 4.477, 23.965], [8.074, 2.732, 24.338], [9.503, 4.477, 15.569], [0.064, 7.98, 22.566], [2.081, 10.058, 14.002], [8.037, 7.982, 22.365], [2.423, 1.458, 20.254], [6.555, 5.565, 17.984], [9.361, 9.739, 20.758], [0.39, 9.727, 24.381], [1.401, 3.176, 20.024], [3.873, 2.749, 20.76], [3.6, 8.586, 12.274], [0.956, 6.831, 16.301], [-0.062, 4.922, 18.029], [6.07, 8.478, 15.655], [3.064, 8.387, 15.908], [1.707, 1.923, 15.417], [9.97, 5.854, 16.607], [9.997, 2.066, 16.196], [9.558, 8.089, 18.635], [3.422, 5.461, 15.371], [4.075, 3.107, 16.492], [4.011, 5.823, 12.634], [2.014, 7.32, 13.624], [6.514, 4.172, 16.543], [1.478, 8.388, 14.926], [10.231, 8.584, 14.646], [7.778, 4.736, 15.447], [2.613, 5.708, 13.829]]}, "run_times": ["melt and quench of 2 cells with the learned potential PET-MAD, 64 runs (162 atoms): 2,515 to 5,271 s each on 4 vCPUs (AMD EPYC, Intel Xeon).", "r²SCAN relaxation, 128 runs (162 atoms): 84 to 915 s each on 16 vCPUs (AMD EPYC, Intel Xeon).", "HSE06 single point, 4 runs (162 atoms): 379 to 1,149 s each on 16 vCPUs (AMD EPYC, Intel Xeon)."]}